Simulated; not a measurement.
{"formula": "YFe7Co5", "space_group": "Imm2", "property": "electric field gradients and quadrupole couplings", "method": {"name": "r²SCAN", "program": "dft", "known_error": "In our tests on 74 crystals, none a known magnet or with a U, 83 quadrupole couplings lay typically 10% from the measured ones, but small ones can be far off, and in four salts with nearly degenerate d orbitals Fe's Mössbauer splittings were mostly 1.6 to 3 times too large."}, "notes": ["The gradients are for atoms at rest. Vzz is the tensor's principal value of largest size. A coupling is the size of eQVzz/h, for the isotope's tabulated quadrupole moment Q (Stone, IAEA, INDC(NDS)-0833, 2021). A site's number counts its element's sites in the structure's order.", "The gradients are those of the magnetic state, whose order, uneven filling of the orbitals or slight distortion can give a site a gradient or an asymmetry that the structure's symmetry forbids. Where it makes a site's atoms differ, the largest is given. An NQR line leaves out the hyperfine field of that order, which would split it.", "The remaining notes are on the crystal's structure and ground state.", "r²SCAN puts the magnetic metals Cr, Fe and Co too low in energy beside many of their compounds, so one that has been made can seem unstable, most of all where that element is among its competing phases.", "r²SCAN can give a metal moments that are too large, or that the real one lacks, and can choose the wrong order."], "structure": {"cell": {"a": 4.685, "b": 8.406, "c": 8.434}, "sites": [["Y", "2a", 0, 0, 0], ["Fe", "2a", 0, 0, 0.3578], ["Fe", "2a", 0, 0, 0.6397], ["Fe", "2b", 0, 0.5, 0.2705], ["Fe", "4d", 0, 0.2739, 0.5011], ["Fe", "4d", 0, 0.3595, 0.9997], ["Co", "2b", 0, 0.5, 0.7318], ["Co", "8e", 0.2498, 0.2494, 0.2509]], "relaxed_in": "r²SCAN", "starting_structure": "a calculated one from the Alexandria database"}, "values": {"sites": {"Y": {"Vzz_1e21_V_per_m2": 0.08, "asymmetry": 0.61}, "Fe1": {"Vzz_1e21_V_per_m2": -2.44, "asymmetry": 0.15}, "Fe2": {"Vzz_1e21_V_per_m2": -1.72, "asymmetry": 0.06}, "Fe3": {"Vzz_1e21_V_per_m2": -3.94, "asymmetry": 0.03}, "Fe4": {"Vzz_1e21_V_per_m2": -3.95, "asymmetry": 0.34}, "Fe5": {"Vzz_1e21_V_per_m2": -1.43, "asymmetry": 0.43}, "Co1": {"Vzz_1e21_V_per_m2": -3.13, "asymmetry": 0.09, "Vzz_axis": "along b", "isotope": "59Co", "quadrupole_coupling_size_MHz": 31.8, "highest_NQR_line_MHz": 6.81}, "Co2": {"Vzz_1e21_V_per_m2": 4.61, "asymmetry": 0.7, "Vzz_axis": "at 57° to its shortest bond (to Co)", "isotope": "59Co", "quadrupole_coupling_size_MHz": 46.8, "highest_NQR_line_MHz": 9.5}}}, "ground_state": {"method": "r²SCAN", "program": "dft", "energy_above_hull_meV_per_atom": 85, "magnetic_order": "ferromagnetic"}, "notes_on_the_results": {"notes": ["By Löwdin's projections, Co1's d orbitals hold 7.77 electrons, and dxy + dx²−y² − (dxz + dyz)/2 − dz² is +0.04, with z along the axis of Vzz; Co2's d orbitals hold 7.77 electrons, and dxy + dx²−y² − (dxz + dyz)/2 − dz² is +0.03, with z along the axis of Vzz. These counts move charge from anions to cations, so they compare only between sites with like neighbours, and to about 0.03 electron. A positive imbalance makes Vzz more positive, but uneven p orbitals, which aren't counted, often outweigh it.", "At Y, Fe1, Fe2, Fe3, Fe4 and Fe5, a coarser mesh of k-points may change the gradient by up to a quarter, or by 0.04 × 10²¹ V/m² where it is small."]}, "run_times": {"this_property": ["r²SCAN single point with electric field gradients, 2 runs (13 atoms, spin-polarised): 2.8 min (540 k-points) and 4.9 min (1,215 k-points) on 16 vCPUs (Intel Xeon).", "r²SCAN single point (13 atoms, 540 k-points, spin-polarised): 2.8 min on 16 vCPUs (Intel Xeon).", "Together these used 2.8 vCPU-hours."]}}